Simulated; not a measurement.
{"formula": "MgMnAu2", "space_group": "Fm-3m", "property": "magnetic moments under pressure", "method": {"name": "r²SCAN, from cells of slightly less and more volume with the shape and atoms relaxed, at 0 K", "program": "dft", "known_error": "In our tests of r²SCAN on three strongly magnetic metals, the net moment's fall with pressure was within 12% of the measured one in two of them, but three times too small in YFe₂, and in 29 crystals whose d ln m/d ln V was 1 or more, another meta-GGA found no magnetic order in half, and typically differed by a factor of two in the rest."}, "notes": ["The values leave out spin–orbit coupling.", "The remaining notes are on the crystal's structure and ground state.", "r²SCAN can give a metal moments that are too large, or that the real one lacks, and can choose the wrong order."], "caution": "The crystal's structure or ground state is in some doubt; see the notes after the results.", "structure": {"cell": {"a": 6.47}, "sites": [["Mg", "4a", 0, 0, 0], ["Mn", "4b", 0.5, 0.5, 0.5], ["Au", "8c", 0.25, 0.25, 0.25]], "relaxed_in": "r²SCAN", "starting_structure": "a calculated one from the Alexandria database"}, "values": {"log_moment_slope_with_log_volume": 0.29, "hydrostatic_bulk_modulus_GPa": 106}, "ground_state": {"method": "r²SCAN", "program": "dft", "energy_above_hull_meV_per_atom": 23, "magnetic_order": "ferromagnetic", "kind_of_order_is_decided_in_this_method": false}, "notes_on_the_results": {"notes": ["With 2% less and more volume (steps of 0.02 in ln V), and the shape and atoms relaxed, in the same magnetic order, the pressure changes by +2.22 and −2.01 GPa, which is a bulk modulus of 106 GPa.", "The integral of the spin density's size, which is 1.18 μB per atom, changes by −0.59% when squeezed and by +0.56% when stretched, so d ln m/d ln V is 0.29. The net moment changes by −0.029 and +0.026 μB per formula unit.", "The remaining notes are on the crystal's structure and ground state.", "The magnetic order is undecided, since the lowest states are too close to rank with confidence."]}, "run_times": {"this_property": ["r²SCAN relaxation in a fixed cell, 3 runs (4 atoms, 15×15×15 k-mesh, spin-polarised, 1 step): 11 to 14 s each on 16 vCPUs (Intel Xeon), summing to 36 s."]}}